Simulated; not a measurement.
{"material": "AlAs₀.₉₃₇₅P₀.₀₆₂₅/Ge on Ge(110)", "family": "junctions between semiconductors of different families", "design": {"substrate": "Ge", "face": "110", "first": "AlAs0.9375P0.0625", "second": "Ge"}, "junction": "AlAs₀.₉₃₇₅P₀.₀₆₂₅/Ge on Ge(110)", "substrate": "Ge", "face": "110", "method": "VASP. Each layer is strained to the substrate's lattice and relaxed in r²SCAN+rVV10. Its band edges are HSE06's, plus the shift that spin–orbit coupling gives the valence edge in r²SCAN. A superlattice of the two, relaxed in r²SCAN, lines them up. An alloy's conduction edge is the centre of its lowest unfolded valley. Its valence edge comes from the centre of its cell's three top levels, split again by the standard three-band formula, with its parents' calculated splitting under this strain and the cell's own strength of spin–orbit coupling.", "check_against_measurements": {"summary": "Against 14 measured junctions between families, the barrier for holes missed by 0.38 eV on average and by up to 0.75. Ten have germanium or its tin alloy as one side, six of them from one laboratory, and all ten steps came out too large in size. Only two join a III–V to a II–VI, and both came out about 0.2 eV too small. The other two, with silicon and copper chloride, came out 0.6 eV too small, and silicon-rich layers were left out of these rules after that was seen. Ten were measured on (001), where the offset depends on the interface's make-up, and all were calculated on (110). Barriers for electrons missed by 0.34 on average, their changes were no better than predicting none, and the gaps weren't scored.", "properties": {"barrier for holes": {"bar": "missed, with values 0.38 eV off on average against a bar of 0.34, though its error in a change is 0.17 where predicting no change has 0.49", "least_change_taken_as_resolved": "0.65 eV"}}, "failed": {"barrier for electrons": "an error in a change of 0.34 eV, against a bar of 0.17 and 0.33 for predicting no change"}}, "limits": "The atoms are at rest and the interfaces abrupt. Each layer is taken as coherent and uniform, whether or not it could be grown so. This method's gaps are mostly too small, by up to about 0.3 eV in cubic III–V compounds, 0.5 in cubic II–VI ones and 0.9 in ZnO, so it can close a narrow gap that is really open. Real interfaces between families mix and dope each other, which is left out. Against the centre of the top levels in cells of 256 atoms, in r²SCAN without spin–orbit coupling, an alloy's valence edge was mostly within 0.04 eV, but up to 0.12 too low in alloys of very unlike anions, whose highest, partly localised level lay up to 0.18 above it. The small cell also mixes the valleys, so the conduction edge can lie 0.3 eV above the cell's lowest level, and is then uncertain by about 0.1.", "definition": "A barrier is the step in energy that a carrier meets in passing from the first layer into the second, as the mean of the superlattice's two interfaces. For electrons it is the second layer's conduction edge less the first's, and for holes the first layer's valence edge less the second's.", "barriers_eV": {"HSE06": {"electrons": 0.025, "holes": -1.289}, "HSE06 with spin–orbit coupling": {"electrons": 0.025, "holes": -1.293}}, "alignment_as_calculated": "of type II, with electrons in the first layer and holes in the second, whose edges lie 0.69 eV apart, though its smaller barrier is near enough to zero for the method's error to change the type", "first_layer": {"material": "AlAs0.9375P0.0625", "cell": "one special quasirandom structure of 32 atoms", "unstrained_a_by_Vegards_law_A": 5.653, "mean_strain_in_plane_percent": -0.05, "strain_along_growth_axis_percent": 0.02, "mean_tensile_stress_in_plane_GPa": -0.1, "mean_bond_lengths_A": {"Al–As": 2.451, "Al–P": 2.391}, "band_gap_eV": {"HSE06": 2.076, "HSE06 with spin–orbit coupling": 1.984}, "HSE06_valleys_above_conduction_edge_eV": {"X": [0.0, 0.0, 0.0], "Δ": [0.15, 0.15, 0.15], "L": [0.86, 0.86, 0.85, 0.85], "Γ": [0.89]}, "splitting_of_top_two_valence_bands_from_its_parents_under_this_strain_eV": 0.005, "small_cells_own_highest_level_above_the_valence_edge_eV": -0.001, "structure_before_relaxing": {"cell_A": [[7.99, 0.0, 0.0], [0.0, 11.3, 0.0], [0.0, 0.0, 7.997]], "symbols": ["Al", "As", "Al", "As", "Al", "As", "Al", "As", "Al", "As", "Al", "As", "Al", "As", "Al", "As", "Al", "As", "Al", "As", "Al", "As", "Al", "As", "Al", "As", "Al", "As", "Al", "As", "Al", "P"], "positions_A": [[0.0, 0.0, 1.0], [0.0, 1.412, 2.999], [1.998, 2.825, 2.999], [1.998, 4.238, 1.0], [0.0, 0.0, 4.998], [0.0, 1.412, 6.997], [1.998, 2.825, 6.997], [1.998, 4.238, 4.998], [0.0, 5.65, 1.0], [0.0, 7.062, 2.999], [1.998, 8.475, 2.999], [1.998, 9.888, 1.0], [0.0, 5.65, 4.998], [0.0, 7.062, 6.997], [1.998, 8.475, 6.997], [1.998, 9.888, 4.998], [3.995, 0.0, 1.0], [3.995, 1.412, 2.999], [5.993, 2.825, 2.999], [5.993, 4.238, 1.0], [3.995, 0.0, 4.998], [3.995, 1.412, 6.997], [5.993, 2.825, 6.997], [5.993, 4.238, 4.998], [3.995, 5.65, 1.0], [3.995, 7.062, 2.999], [5.993, 8.475, 2.999], [5.993, 9.888, 1.0], [3.995, 5.65, 4.998], [3.995, 7.062, 6.997], [5.993, 8.475, 6.997], [5.993, 9.888, 4.998]]}, "structure_after_relaxing": {"cell_A": [[7.99, 0.0, 0.0], [0.0, 11.3, 0.0], [0.0, 0.0, 7.996]], "symbols": ["Al", "As", "Al", "As", "Al", "As", "Al", "As", "Al", "As", "Al", "As", "Al", "As", "Al", "As", "Al", "As", "Al", "As", "Al", "As", "Al", "As", "Al", "As", "Al", "As", "Al", "As", "Al", "P"], "positions_A": [[-0.003, -0.0, 0.999], [-0.007, 1.399, 3.007], [1.998, 2.814, 3.005], [1.998, 4.237, 0.999], [-0.043, -0.037, 4.997], [-0.007, 1.399, 6.988], [1.998, 2.814, 6.99], [1.998, 4.237, 4.997], [-0.006, 5.662, 0.999], [-0.009, 7.075, 3.005], [1.998, 8.476, 3.001], [1.998, 9.887, 0.999], [0.0, 5.652, 4.997], [-0.009, 7.075, 6.99], [1.998, 8.476, 6.994], [1.998, 9.891, 4.997], [3.998, -0.0, 0.999], [4.002, 1.399, 3.007], [5.993, 2.823, 2.998], [5.993, 4.238, 0.999], [4.038, -0.037, 4.997], [4.002, 1.399, 6.988], [5.993, 2.823, 6.996], [5.993, 4.237, 4.997], [4.001, 5.662, 0.999], [4.004, 7.075, 3.005], [5.993, 8.512, 3.041], [5.993, 9.884, 0.999], [3.995, 5.652, 4.997], [4.004, 7.075, 6.99], [5.993, 8.512, 6.954], [5.993, 9.887, 4.997]]}}, "second_layer": {"material": "Ge", "cell": "four atoms", "unstrained_a_by_Vegards_law_A": 5.65, "mean_strain_in_plane_percent": 0.0, "strain_along_growth_axis_percent": -0.0, "mean_tensile_stress_in_plane_GPa": -0.1, "mean_bond_lengths_A": {"Ge–Ge": 2.447}, "band_gap_eV": {"HSE06": 0.812, "HSE06 with spin–orbit coupling": 0.716}, "HSE06_valleys_above_conduction_edge_eV": {"L": [-0.0, -0.0, 0.0, 0.0], "Γ": [0.09], "Δ": [0.24, 0.24, 0.24], "X": [0.44, 0.44, 0.44]}, "r2SCAN_splitting_of_top_two_valence_bands_eV": 0.0, "structure_before_relaxing": {"cell_A": [[3.995, 0.0, 0.0], [0.0, 5.65, 0.0], [0.0, 0.0, 3.995]], "symbols": ["Ge", "Ge", "Ge", "Ge"], "positions_A": [[0.0, 0.0, 0.999], [0.0, 1.412, 2.996], [1.998, 2.825, 2.996], [1.998, 4.238, 0.999]]}, "structure_after_relaxing": {"cell_A": [[3.995, 0.0, 0.0], [0.0, 5.65, 0.0], [0.0, 0.0, 3.995]], "symbols": ["Ge", "Ge", "Ge", "Ge"], "positions_A": [[0.0, 0.0, 0.999], [0.0, 1.412, 2.996], [1.998, 2.825, 2.996], [1.998, 4.238, 0.999]]}}, "superlattice_before_relaxing": {"cell_A": [[7.99, 0.0, 0.0], [0.0, 11.3, 0.0], [0.0, 0.0, 31.972]], "symbols": ["Al", "As", "Al", "As", "Al", "As", "Al", "As", "Al", "As", "Al", "As", "Al", "As", "Al", "As", "Al", "As", "Al", "As", "Al", "As", "Al", "As", "Al", "As", "Al", "As", "Al", "As", "Al", "P", "Al", "As", "Al", "As", "Al", "As", "Al", "As", "Al", "As", "Al", "As", "Al", "As", "Al", "As", "Al", "As", "Al", "As", "Al", "As", "Al", "As", "Al", "As", "Al", "As", "Al", "As", "Al", "P", "Ge", "Ge", "Ge", "Ge", "Ge", "Ge", "Ge", "Ge", "Ge", "Ge", "Ge", "Ge", "Ge", "Ge", "Ge", "Ge", "Ge", "Ge", "Ge", "Ge", "Ge", "Ge", "Ge", "Ge", "Ge", "Ge", "Ge", "Ge", "Ge", "Ge", "Ge", "Ge", "Ge", "Ge", "Ge", "Ge", "Ge", "Ge", "Ge", "Ge", "Ge", "Ge", "Ge", "Ge", "Ge", "Ge", "Ge", "Ge", "Ge", "Ge", "Ge", "Ge", "Ge", "Ge", "Ge", "Ge", "Ge", "Ge", "Ge", "Ge", "Ge", "Ge", "Ge", "Ge"], "positions_A": [[7.988, 11.3, 0.999], [7.984, 1.399, 3.007], [1.998, 2.814, 3.005], [1.998, 4.237, 0.999], [7.948, 11.263, 4.997], [7.984, 1.399, 6.988], [1.998, 2.814, 6.99], [1.998, 4.237, 4.997], [7.984, 5.662, 0.999], [7.981, 7.075, 3.005], [1.998, 8.476, 3.001], [1.998, 9.887, 0.999], [0.0, 5.652, 4.997], [7.981, 7.075, 6.99], [1.998, 8.476, 6.994], [1.998, 9.891, 4.997], [3.998, 11.3, 0.999], [4.002, 1.399, 3.007], [5.993, 2.823, 2.998], [5.993, 4.238, 0.999], [4.038, 11.263, 4.997], [4.002, 1.399, 6.988], [5.993, 2.823, 6.996], [5.993, 4.237, 4.997], [4.001, 5.662, 0.999], [4.004, 7.075, 3.005], [5.993, 8.512, 3.041], [5.993, 9.884, 0.999], [3.995, 5.652, 4.997], [4.004, 7.075, 6.99], [5.993, 8.512, 6.954], [5.993, 9.887, 4.997], [7.988, 11.3, 8.995], [7.984, 1.399, 11.003], [1.998, 2.814, 11.001], [1.998, 4.237, 8.995], [7.948, 11.263, 12.993], [7.984, 1.399, 14.983], [1.998, 2.814, 14.986], [1.998, 4.237, 12.993], [7.984, 5.662, 8.995], [7.981, 7.075, 11.001], [1.998, 8.476, 10.997], [1.998, 9.887, 8.995], [0.0, 5.652, 12.993], [7.981, 7.075, 14.986], [1.998, 8.476, 14.99], [1.998, 9.891, 12.993], [3.998, 11.3, 8.995], [4.002, 1.399, 11.003], [5.993, 2.823, 10.994], [5.993, 4.238, 8.995], [4.038, 11.263, 12.993], [4.002, 1.399, 14.983], [5.993, 2.823, 14.992], [5.993, 4.237, 12.993], [4.001, 5.662, 8.995], [4.004, 7.075, 11.001], [5.993, 8.512, 11.037], [5.993, 9.884, 8.995], [3.995, 5.652, 12.993], [4.004, 7.075, 14.986], [5.993, 8.512, 14.95], [5.993, 9.887, 12.993], [7.99, 0.0, 16.991], [7.99, 1.412, 18.988], [1.998, 2.825, 18.988], [1.998, 4.238, 16.991], [7.99, 0.0, 20.986], [7.99, 1.412, 22.983], [1.998, 2.825, 22.983], [1.998, 4.238, 20.986], [7.99, 0.0, 24.981], [7.99, 1.412, 26.979], [1.998, 2.825, 26.979], [1.998, 4.238, 24.981], [7.99, 0.0, 28.976], [7.99, 1.412, 30.974], [1.998, 2.825, 30.974], [1.998, 4.238, 28.976], [7.99, 5.65, 16.991], [7.99, 7.062, 18.988], [1.998, 8.475, 18.988], [1.998, 9.888, 16.991], [7.99, 5.65, 20.986], [7.99, 7.062, 22.983], [1.998, 8.475, 22.983], [1.998, 9.888, 20.986], [7.99, 5.65, 24.981], [7.99, 7.062, 26.979], [1.998, 8.475, 26.979], [1.998, 9.888, 24.981], [7.99, 5.65, 28.976], [7.99, 7.062, 30.974], [1.998, 8.475, 30.974], [1.998, 9.888, 28.976], [3.995, 0.0, 16.991], [3.995, 1.412, 18.988], [5.993, 2.825, 18.988], [5.993, 4.238, 16.991], [3.995, 0.0, 20.986], [3.995, 1.412, 22.983], [5.993, 2.825, 22.983], [5.993, 4.238, 20.986], [3.995, 0.0, 24.981], [3.995, 1.412, 26.979], [5.993, 2.825, 26.979], [5.993, 4.238, 24.981], [3.995, 0.0, 28.976], [3.995, 1.412, 30.974], [5.993, 2.825, 30.974], [5.993, 4.238, 28.976], [3.995, 5.65, 16.991], [3.995, 7.062, 18.988], [5.993, 8.475, 18.988], [5.993, 9.888, 16.991], [3.995, 5.65, 20.986], [3.995, 7.062, 22.983], [5.993, 8.475, 22.983], [5.993, 9.888, 20.986], [3.995, 5.65, 24.981], [3.995, 7.062, 26.979], [5.993, 8.475, 26.979], [5.993, 9.888, 24.981], [3.995, 5.65, 28.976], [3.995, 7.062, 30.974], [5.993, 8.475, 30.974], [5.993, 9.888, 28.976]]}, "superlattice_after_relaxing": {"cell_A": [[7.99, 0.0, 0.0], [0.0, 11.3, 0.0], [0.0, 0.0, 31.972]], "symbols": ["Al", "As", "Al", "As", "Al", "As", "Al", "As", "Al", "As", "Al", "As", "Al", "As", "Al", "As", "Al", "As", "Al", "As", "Al", "As", "Al", "As", "Al", "As", "Al", "As", "Al", "As", "Al", "P", "Al", "As", "Al", "As", "Al", "As", "Al", "As", "Al", "As", "Al", "As", "Al", "As", "Al", "As", "Al", "As", "Al", "As", "Al", "As", "Al", "As", "Al", "As", "Al", "As", "Al", "As", "Al", "P", "Ge", "Ge", "Ge", "Ge", "Ge", "Ge", "Ge", "Ge", "Ge", "Ge", "Ge", "Ge", "Ge", "Ge", "Ge", "Ge", "Ge", "Ge", "Ge", "Ge", "Ge", "Ge", "Ge", "Ge", "Ge", "Ge", "Ge", "Ge", "Ge", "Ge", "Ge", "Ge", "Ge", "Ge", "Ge", "Ge", "Ge", "Ge", "Ge", "Ge", "Ge", "Ge", "Ge", "Ge", "Ge", "Ge", "Ge", "Ge", "Ge", "Ge", "Ge", "Ge", "Ge", "Ge", "Ge", "Ge", "Ge", "Ge", "Ge", "Ge", "Ge", "Ge", "Ge", "Ge"], "positions_A": [[7.989, 11.258, 1.002], [7.983, 1.311, 3.04], [1.998, 2.715, 3.02], [1.998, 4.18, 1.042], [7.947, 11.18, 5.021], [7.984, 1.322, 7.001], [1.998, 2.733, 6.989], [1.998, 4.156, 4.999], [7.988, 5.612, 1.013], [7.98, 6.992, 3.039], [1.998, 8.383, 3.01], [1.998, 9.832, 1.024], [0.0, 5.569, 5.019], [7.982, 6.995, 7.003], [1.998, 8.394, 6.992], [1.998, 9.811, 4.998], [3.996, 11.258, 1.002], [4.003, 1.311, 3.04], [5.993, 2.729, 3.007], [5.993, 4.181, 1.026], [4.038, 11.18, 5.021], [4.001, 1.322, 7.001], [5.993, 2.742, 6.994], [5.993, 4.157, 4.996], [3.998, 5.612, 1.013], [4.005, 6.992, 3.039], [5.993, 8.424, 3.063], [5.993, 9.833, 1.042], [3.995, 5.569, 5.019], [4.003, 6.995, 7.003], [5.993, 8.428, 6.957], [5.993, 9.807, 5.01], [7.988, 11.219, 9.001], [7.984, 1.321, 11.006], [1.998, 2.732, 10.982], [1.998, 4.158, 8.986], [7.947, 11.17, 12.985], [7.982, 1.339, 14.959], [1.998, 2.762, 14.977], [1.998, 4.152, 12.963], [7.984, 5.579, 9.001], [7.982, 6.994, 11.003], [1.998, 8.392, 10.979], [1.998, 9.809, 8.986], [-0.0, 5.559, 12.986], [7.982, 7.02, 14.958], [1.998, 8.431, 14.987], [1.998, 9.806, 12.964], [3.998, 11.219, 9.001], [4.001, 1.321, 11.006], [5.993, 2.74, 10.977], [5.993, 4.159, 8.986], [4.038, 11.17, 12.985], [4.003, 1.339, 14.959], [5.993, 2.777, 14.991], [5.993, 4.152, 12.966], [4.001, 5.579, 9.001], [4.004, 6.994, 11.003], [5.993, 8.427, 11.015], [5.993, 9.806, 8.986], [3.995, 5.559, 12.986], [4.004, 7.02, 14.958], [5.993, 8.471, 14.933], [5.993, 9.803, 12.953], [7.989, 0.02, 17.039], [7.991, 1.516, 18.978], [1.998, 2.933, 18.986], [1.998, 4.262, 16.935], [7.991, 0.089, 20.972], [7.99, 1.499, 22.974], [1.998, 2.912, 22.988], [1.998, 4.326, 20.991], [7.99, 0.088, 24.973], [7.99, 1.5, 26.969], [1.998, 2.913, 26.989], [1.998, 4.325, 24.987], [7.991, 0.103, 28.972], [7.992, 1.442, 31.013], [1.998, 2.854, 30.931], [1.998, 4.341, 28.984], [7.988, 5.676, 17.028], [7.991, 7.161, 18.977], [1.998, 8.576, 18.992], [1.998, 9.912, 16.952], [7.99, 5.738, 20.973], [7.99, 7.15, 22.973], [1.998, 8.563, 22.989], [1.998, 9.975, 20.992], [7.99, 5.739, 24.973], [7.99, 7.151, 26.969], [1.998, 8.564, 26.988], [1.998, 9.975, 24.987], [7.99, 5.753, 28.97], [7.992, 7.086, 31.015], [1.998, 8.497, 30.925], [1.998, 9.989, 28.982], [3.996, 0.02, 17.039], [3.994, 1.516, 18.978], [5.993, 2.928, 18.993], [5.993, 4.263, 16.949], [3.995, 0.089, 20.972], [3.995, 1.499, 22.974], [5.993, 2.912, 22.989], [5.993, 4.325, 20.994], [3.995, 0.088, 24.973], [3.995, 1.5, 26.969], [5.993, 2.913, 26.987], [5.993, 4.325, 24.987], [3.995, 0.103, 28.972], [3.994, 1.442, 31.013], [5.993, 2.849, 30.924], [5.993, 4.34, 28.981], [3.998, 5.676, 17.028], [3.994, 7.161, 18.977], [5.993, 8.573, 18.978], [5.993, 9.912, 16.934], [3.996, 5.738, 20.973], [3.995, 7.15, 22.973], [5.993, 8.564, 22.984], [5.993, 9.974, 20.982], [3.996, 5.739, 24.973], [3.995, 7.151, 26.969], [5.993, 8.565, 26.991], [5.993, 9.975, 24.987], [3.996, 5.753, 28.97], [3.993, 7.086, 31.015], [5.993, 8.494, 30.939], [5.993, 9.989, 28.992]]}, "run_times": ["r²SCAN+rVV10 relaxation of a strained layer in VASP, 2 runs (4 to 32 atoms): 65 to 656 s each on 16 vCPUs (AMD EPYC, Intel Xeon).", "r²SCAN and HSE06 levels of a strained layer in VASP, 2 runs (4 to 32 atoms): 246 to 312 s each on 16 vCPUs (AMD EPYC, Intel Xeon).", "r²SCAN levels of a strained layer, without and with spin–orbit coupling, in VASP, 2 runs (4 to 32 atoms): 62 to 249 s each on 16 vCPUs (AMD EPYC, Intel Xeon).", "r²SCAN relaxation of the superlattice in VASP (128 atoms): 1,417 s on 60 vCPUs (AMD EPYC)."]}